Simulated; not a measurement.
{"formula": "SrScAu4Zn2", "space_group": "R-3m", "property": "relaxed structure and formation energy", "method": {"name": "r²SCAN", "program": "our DFT code", "known_error": "On alloys and other crystals with few anions or none in our tests, it missed measured formation enthalpies by 0.05 eV per atom and volumes by 1.5% on average. Its competing phases and elements may have used any of our builds. Put on one zero, their energies agreed within 0.13 meV per atom in nine of ten, but about one magnetic run in fifty ended in another state."}, "notes": ["A learned potential took the relaxation's first steps, and DFT finished it. No distortion of lower symmetry was looked for, except any that an order of spins or orbitals brings, so the crystal may be unstable against one.", "The values with spin–orbit coupling rest on a further run, with no atom moved. All the others leave it out. In our tests on six compounds, our DFT code and VASP differed by 0.01 eV per atom on average in the coupling's effect on the formation energy.", "The hull is built from a list of measured and predicted phases of these elements, in the same method. Most of those were relaxed by a learned potential and then loosely by DFT, which in a few left the potential's cell as it was.", "In our tests the cohesive energies of 22 transition metals missed by 0.4 eV per atom on average, and a compound carries its elements' errors in proportion.", "The states at the Fermi level are averaged over about 0.1 eV.", "A label such as Au1 counts that element's sites, in the structure's order.", "Our list of phases has no other structure of this formula, so none was compared."], "values": {"formation_energy_eV_per_atom": -0.575, "energy_above_hull_meV_per_atom": 102, "cohesive_energy_eV_per_atom": 3.38, "band_gap_eV": 0.0, "states_at_fermi_level_per_eV_per_atom": 0.44, "unenhanced_sommerfeld_coefficient_mJ_per_K2_per_mol_of_atoms": 1.04, "density_g_per_cm3": 10.69, "volume_Å3_per_atom": 20.42, "magnetic_order": "none", "formation_energy_with_spin_orbit_eV_per_atom": -0.591, "band_gap_with_spin_orbit_eV": 0.0, "states_at_fermi_level_with_spin_orbit_per_eV_per_atom": 0.39, "dimensions_of_bonding": 3, "is_polar": false, "nearest_neighbours_Å": {"Au–Zn": 2.69, "Sc–Au": 2.73, "Sr–Au": 3.21}, "neighbours": {"Sr": "8 Au (6 at 3.21 and 2 at 3.35 Å)", "Sc": "8 Au (2 at 2.73 and 6 at 2.90 Å) and 6 Zn at 3.23 Å", "Au1": "4 Zn (3 at 2.69 and 1 at 3.14 Å), 3 Sc at 2.90 Å, 3 Au at 3.01 Å and 1 Sr at 3.35 Å", "Au2": "1 Sc at 2.73 Å, 3 Zn at 2.75 Å, 3 Au at 3.01 Å and 3 Sr at 3.21 Å", "Zn": "7 Au (3 at 2.69, 3 at 2.75 and 1 at 3.14 Å) and 3 Sc at 3.23 Å"}, "shortest_distances_of_other_pairs_Å": {"Sr–Zn": 3.76}, "lowest_mixture_of_other_formulas": [{"formula": "SrAu2Zn2", "space_group": "I4/mmm", "share_of_atoms": 0.625, "formation_energy_eV_per_atom": -0.558, "structure_is_from": "OQMD"}, {"formula": "ScAu2", "space_group": "I4/mmm", "share_of_atoms": 0.375, "formation_energy_eV_per_atom": -0.874, "structure_is_from": "the Materials Project"}], "energy_above_that_mixture_meV_per_atom": 102}, "structure": {"cell": {"a": 4.53, "c": 27.581}, "sites": [["Sr", "3a", 0, 0, 0], ["Sc", "3b", 0, 0, 0.5], ["Au", "6c", 0, 0, 0.1214], ["Au", "6c", 0, 0, 0.4009], ["Zn", "6c", 0, 0, 0.2353]], "relaxed_in": "r²SCAN", "before_relaxation": {"source": "a calculated one from the Alexandria database", "space_group": "R-3m", "cell": {"a": 4.597, "c": 27.4}, "sites": [["Sr", "3a", 0, 0, 0], ["Sc", "3b", 0, 0, 0.5], ["Au", "6c", 0, 0, 0.1265], ["Au", "6c", 0, 0, 0.3994], ["Zn", "6c", 0, 0, 0.2367]]}}, "notes_on_the_results": {"notes": ["The formation energy is relative to fcc Sr (ferromagnetic in r²SCAN, unlike the real metal; the moments lower that metal by about 8 meV per Sr atom), hcp Sc (ferromagnetic in r²SCAN, unlike the real metal; the moments lower that metal by about 40 meV per Sc atom), fcc Au and hcp Zn.", "No lower state came from starting with parallel or opposed spins."]}, "run_times": {"relaxation_and_ground_state": ["The learned potential PET-MAD, first guess at the structure, which DFT may not use (8 atoms): 26 s on 4 vCPUs (Intel Xeon).", "Our DFT code, r²SCAN single point, 7 runs (8 atoms): from 6 s (242 k-points, light settings) to 22 s (242 k-points, spin-polarised, light settings) on 4 vCPUs (Intel Xeon), summing to 1.8 min.", "Our DFT code, r²SCAN single point, 3 runs (16 atoms, spin-polarised, light settings): from 11 s (121 k-points) to 19 s (128 k-points) on 16 vCPUs (Intel Xeon), summing to 48 s.", "Our DFT code, r²SCAN relaxation (8 atoms, 256 k-points, 5 steps): 22 s on 4 vCPUs (Intel Xeon).", "Our DFT code, r²SCAN single point with band energies (8 atoms, 338 k-points, bands at 156 k-points): 9 s on 16 vCPUs (Intel Xeon).", "Our DFT code, r²SCAN single point with density of states (8 atoms, 196 k-points, 1,568-point k-mesh for the density of states): 16 s on 16 vCPUs (Intel Xeon).", "Our DFT code, r²SCAN+SOC single point with density of states (8 atoms, 196 k-points, 1,568-point k-mesh for the density of states): 19 s on 16 vCPUs (Intel Xeon).", "Together these used 35 vCPU-minutes."]}}